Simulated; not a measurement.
{"formula": "MgAu3Zn4", "space_group": "Immm", "property": "relaxed structure and formation energy", "method": {"name": "r²SCAN", "program": "our DFT code", "known_error": "On alloys and other crystals with few anions or none in our tests, it missed measured formation enthalpies by 0.05 eV per atom and volumes by 1.5% on average. Its competing phases and elements may have used any of our builds. Put on one zero, their energies agreed within 0.13 meV per atom in nine of ten, but about one magnetic run in fifty ended in another state."}, "notes": ["The values with spin–orbit coupling rest on a further run, with no atom moved. All the others leave it out. In our tests on six compounds, our DFT code and VASP differed by 0.01 eV per atom on average in the coupling's effect on the formation energy.", "The hull is built from a list of measured and predicted phases of these elements, in the same method. Most of those were relaxed by a learned potential and then loosely by DFT, which in a few left the potential's cell as it was.", "In our tests the cohesive energies of 22 transition metals missed by 0.4 eV per atom on average, and a compound carries its elements' errors in proportion.", "The states at the Fermi level are averaged over about 0.1 eV.", "A label such as Au1 counts that element's sites, in the structure's order.", "The formation energy is relative to hcp Mg, fcc Au and hcp Zn.", "Our list of phases has no other structure of this formula, so none was compared."], "structure": {"cell": {"a": 3.62, "b": 4.148, "c": 16.762}, "sites": [["Mg", "2a", 0, 0, 0], ["Au", "2c", 0.5, 0.5, 0], ["Au", "4j", 0.5, 0, 0.1368], ["Zn", "4i", 0, 0, 0.2536], ["Zn", "4j", 0.5, 0, 0.3771]], "relaxed_in": "r²SCAN", "before_relaxation": {"source": "a calculated one from the Alexandria database", "space_group": "C2/m", "cell": {"a": 17.497, "b": 3.426, "c": 4.434, "beta": 94.51}, "sites": [["Mg", "2a", 0, 0, 0], ["Au", "2d", 0, 0.5, 0.5], ["Au", "4i", 0.3687, 0, 0.9144], ["Zn", "4i", 0.1245, 0, 0.5851], ["Zn", "4i", 0.2505, 0, 0.2613]]}}, "values": {"formation_energy_eV_per_atom": -0.272, "energy_above_hull_meV_per_atom": 33, "cohesive_energy_eV_per_atom": 2.51, "band_gap_eV": 0.0, "states_at_fermi_level_per_eV_per_atom": 0.23, "unenhanced_sommerfeld_coefficient_mJ_per_K2_per_mol_of_atoms": 0.54, "density_g_per_cm3": 11.57, "volume_Å3_per_atom": 15.73, "magnetic_order": "none", "formation_energy_with_spin_orbit_eV_per_atom": -0.283, "band_gap_with_spin_orbit_eV": 0.0, "states_at_fermi_level_with_spin_orbit_per_eV_per_atom": 0.23, "dimensions_of_bonding": 3, "is_polar": false, "nearest_neighbours_Å": {"Au–Zn": 2.67, "Mg–Au": 2.75}, "neighbours": {"Mg": "8 Au (4 at 2.75 and 4 at 2.92 Å) and 4 Zn at 2.92 Å [cuboctahedron]", "Au1": "4 Zn at 2.74 Å, 4 Mg at 2.75 Å and 4 Au at 3.09 Å [cuboctahedron]", "Au2": "8 Zn (2 at 2.67, 4 at 2.76 and 2 at 2.77 Å), 2 Mg at 2.92 Å and 2 Au at 3.09 Å [cuboctahedron]", "Zn1": "4 Au (2 at 2.67 and 2 at 2.77 Å) and 8 Zn (2 at 2.75, 4 at 2.76 and 2 at 3.02 Å) [cuboctahedron]", "Zn2": "6 Au (2 at 2.74 and 4 at 2.76 Å), 4 Zn (2 at 2.75 and 2 at 3.02 Å) and 2 Mg at 2.92 Å [cuboctahedron]"}, "shortest_distances_of_other_pairs_Å": {"Mg–Mg": 3.62}, "lowest_mixture_of_other_formulas": [{"formula": "AuZn3", "space_group": "Pm-3n", "share_of_atoms": 0.5, "formation_energy_eV_per_atom": -0.18, "structure_is_from": "the Materials Project"}, {"formula": "MgAu2Zn", "space_group": "P6_3/mmc", "share_of_atoms": 0.5, "formation_energy_eV_per_atom": -0.431, "structure_is_from": "OQMD"}], "energy_above_that_mixture_meV_per_atom": 33}, "notes_on_the_results": {"notes": ["DFT reaches this structure both by itself and after a learned potential has taken the relaxation's first steps. No distortion of lower symmetry was looked for, except any that an order of spins or orbitals brings, so the crystal may be unstable against one.", "The crystal's relaxation began in space group C2/m with 8 atoms in the primitive cell, and ended within 0.03 Å of the higher symmetry of space group Immm.", "No lower state came from starting with parallel spins."]}, "run_times": {"relaxation_and_ground_state": ["The learned potential PET-MAD, first guess at the structure, which DFT may not use (8 atoms): 13 s on 4 vCPUs (AMD EPYC).", "Our DFT code, r²SCAN single point, 8 runs (8 atoms): from 7 s (64 k-points, spin-polarised) to 19 s (280 k-points, spin-polarised, light settings) on 4 vCPUs, summing to 1.8 min.", "Our DFT code, r²SCAN single point (8 atoms, 720 k-points): 9 s on 16 vCPUs (AMD EPYC).", "Our DFT code, r²SCAN relaxation, 5 runs (8 atoms): from 14 s (336 k-points, 9 steps) to 28 s (720 k-points, 11 steps) on 16 vCPUs (AMD EPYC), summing to 1.7 min.", "Our DFT code, r²SCAN relaxation (8 atoms, 120 k-points, 5 steps): 11 s on 4 vCPUs (AMD EPYC).", "Our DFT code, r²SCAN single point with band energies (8 atoms, 384 k-points, bands at 432 k-points): 10 s on 16 vCPUs (AMD EPYC).", "Our DFT code, r²SCAN single point with density of states (8 atoms, 189 k-points, 1,512-point k-mesh for the density of states): 8 s on 16 vCPUs (AMD EPYC).", "Our DFT code, r²SCAN+SOC single point with density of states (8 atoms, 189 k-points, 1,512-point k-mesh for the density of states): 41 s on 16 vCPUs (AMD EPYC).", "Together these used 54 vCPU-minutes."]}}